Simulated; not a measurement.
{"formula": "IrTaO4", "space_group": "I4_1md", "property": "electric field gradients and quadrupole couplings", "method": {"name": "r²SCAN", "program": "dft", "known_error": "These runs use's own PAW data, which differ from the ground state's."}, "notes": ["The gradients are for atoms at rest. Vzz is the tensor's principal value of largest size. A coupling is the size of eQVzz/h, for the isotope's tabulated quadrupole moment Q (Stone, IAEA, INDC(NDS)-0833, 2021). A site's number counts its element's sites in the structure's order.", "Spin–orbit coupling is left out, which can move the gradients at and beside Ir and Ta. In our tests it moved some heavy elements' by next to nothing, and Bi's in Bi₂Se₃ by over half.", "The remaining notes are on the crystal's structure and ground state.", "In our tests on compounds of Rh, Ir, Pd, Pt or Au with oxygen or a halogen, the gap in r²SCAN was typically 30 to 50% narrower than HSE06's, which may itself be too wide.", "With spin–orbit coupling a gap in r²SCAN is usually too narrow, so it needn't be nearer the real one than the gap without."], "caution": "Some of these results are doubtful; see the notes after them.", "values": {"sites": {"Ir": {"Vzz_1e21_V_per_m2": -21.9, "asymmetry": 0.41, "Vzz_axis": "at right angles to c (towards a neighbouring O)", "isotope": "191Ir", "quadrupole_coupling_size_MHz": 431, "highest_NQR_line_MHz": 222}, "Ta": {"Vzz_1e21_V_per_m2": 12.3, "asymmetry": 0.87, "isotope": "181Ta", "quadrupole_coupling_size_MHz": 940, "highest_NQR_line_MHz": 185}, "O1": {"Vzz_1e21_V_per_m2": 7.57, "asymmetry": 0.7, "isotope": "17O", "quadrupole_coupling_size_MHz": 4.69, "highest_NQR_line_MHz": 1.3}, "O2": {"Vzz_1e21_V_per_m2": 9.2, "asymmetry": 0.84, "isotope": "17O", "quadrupole_coupling_size_MHz": 5.69, "highest_NQR_line_MHz": 1.55}}}, "structure": {"cell": {"a": 6.756, "c": 5.97}, "sites": [["Ir", "4a", 0, 0, 0], ["Ta", "4a", 0, 0, 0.4809], ["O", "8b", 0, 0.1978, 0.7387], ["O", "8b", 0, 0.2054, 0.2591]], "relaxed_in": "r²SCAN", "starting_structure": "a calculated one from the Alexandria database"}, "ground_state": {"method": "r²SCAN", "program": "dft", "energy_above_hull_meV_per_atom": 95, "magnetic_order": "none"}, "notes_on_the_results": {"notes": ["By Löwdin's projections in the DFT code, Ir's d orbitals hold 7.26 electrons, and dxy + dx²−y² − (dxz + dyz)/2 − dz² is −0.04, with z along the axis of Vzz. These counts move charge from anions to cations, so they compare only between sites with like neighbours, and to about 0.03 electron. A positive imbalance makes Vzz more positive, but uneven p orbitals, which aren't counted, often outweigh it.", "The gradient at Ir is less sure than the known error says.", "Where the asymmetry is near 1, Vzz's sign and axis say little."]}, "run_times": {"this_property": ["r²SCAN single point with electric field gradients (12 atoms, 256 k-points): 6 s on 4 vCPUs (AMD EPYC).", "r²SCAN single point (12 atoms, 256 k-points): 13 s on 4 vCPUs (AMD EPYC).", "Together these used 76 vCPU-seconds."]}}